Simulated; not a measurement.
{"formula": "MgAu2(SO4)4", "space_group": "Fdd2", "property": "refractive index and optical absorption", "method": {"name": "r²SCAN by independent particles, moved to HSE06's gap, without excitons, local fields, phonons or spin–orbit coupling", "program": "dft", "known_error": "In our tests on 54 crystals with direct gaps over 1.2 eV, it missed the refractive index measured below the gap by 3% on average, while Abbe numbers were about a quarter too high, and absorption near the edge was often only half the measured."}, "notes": ["Local fields, which are strong in a molecule or a molecular ion, would lower the index most along its bonds, and can halve the birefringence. If p, d or f levels of Au form a band edge, spin–orbit coupling mixes them, which can brighten a weak or forbidden transition, though not one that parity forbids, and can shrink the spread between polarisations.", "If this gap lies between the filled and the empty d levels of Au, excitations within that shell can absorb light far below it.", "The onsets share the error of HSE06's gap. In our one test on a compound with trivalent Cu, Ag or Au, the mixed-valent AgO, HSE06's gap was a few tenths of an eV narrower than the measured one, though it often overstates other metals' gaps between d levels.", "The remaining notes are on the crystal's structure and ground state.", "In our tests on compounds of Rh, Ir, Pd, Pt or Au with oxygen or a halogen, the gap in r²SCAN was typically 30 to 50% narrower than HSE06's, which may itself be too wide."], "caution": "Some of these results are doubtful; see the notes after them.", "structure": {"cell": {"a": 14.515, "b": 16.761, "c": 10.364}, "sites": [["Mg", "8a", 0, 0, 0.0002], ["Au", "16b", 0.0946, 0.1222, 0.5499], ["S", "16b", 0.0565, 0.1272, 0.2594], ["S", "16b", 0.1122, 0.3798, 0.0949], ["O", "16b", 0.0283, 0.3257, 0.0711], ["O", "16b", 0.0298, 0.3228, 0.7782], ["O", "16b", 0.0492, 0.074, 0.1505], ["O", "16b", 0.0626, 0.0756, 0.8713], ["O", "16b", 0.0665, 0.0732, 0.3767], ["O", "16b", 0.0939, 0.4414, 0.1867], ["O", "16b", 0.1215, 0.1741, 0.7176], ["O", "16b", 0.1191, 0.434, 0.5034]], "relaxed_in": "r²SCAN", "starting_structure": "a calculated one from the Materials Project"}, "values": {"refractive_index_at_long_wavelengths": 1.85, "electronic_permittivity": 3.41, "refractive_index_at_589_nm": 1.92, "refractive_index_at_589_nm_by_polarisation": {"along a": 2.01, "along b": 1.69, "along c": 2.04}, "birefringence_at_long_wavelengths": 0.273, "birefringence_at_589_nm": 0.347, "abbe_number": 14, "onset_of_direct_absorption_at_1_per_μm_eV": 3.71, "onset_above_band_gap_eV": 0.12, "onset_of_direct_absorption_at_10_per_μm_eV": 3.8, "direct_absorption_at_589_nm_per_μm": 0, "efficiency_of_an_ideal_solar_cell_0.5_μm_thick_by_direct_absorption_percent": 0.6}, "ground_state": {"method": "r²SCAN", "program": "dft", "energy_above_hull_meV_per_atom": 0, "magnetic_order": "none"}, "notes_on_the_results": {"notes": ["Every transition is moved up by 1.30 eV, which makes the least direct gap 3.60 eV, as in HSE06. That is also its band gap, to within 0.02 eV.", "The transition across r²SCAN's least direct gap, at Γ, is forbidden or nearly so: its Kane energy 2|p|²/m is under 0.01 eV. The first transition at that point whose mean Kane energy is 1 eV or more lies 0.64 eV higher.", "Some polarisation reaches 1 per μm at 3.70 eV, and at 4.00 eV all of them do, a spread of 0.30 eV. By axis, it is first reached at 3.70 eV along a, 3.94 eV along b and 3.70 eV along c. In between, the strongest absorption falls back to 0.89 per μm, at 3.93 eV.", "Up to 11 eV, the mean ε₂, smoothed, has peaks of 7.4 at 4.2 eV, 1.7 at 5.9 eV, 1.2 at 7.4 eV and 1.5 at 9.6 eV.", "Spin–orbit coupling, which is left out, widens the least direct gap by 0.07 eV, and may move the onsets by as much.", "In hindsight, the test on AgO probably shows no error of HSE06's."]}, "run_times": {"this_property": ["HSE06 single point with band energies (46 atoms, 3×3×3 k-mesh, bands at 5 k-points): 2.0 min on 32 vCPUs (AMD EPYC).", "r²SCAN single point with independent-particle optics, 2 runs (46 atoms, 32 k-points): 44 s (1 k-point for the optics, 65 empty bands) and 8.7 min (136 empty bands) on 16 vCPUs (AMD EPYC).", "Together these used 3.6 vCPU-hours."]}}